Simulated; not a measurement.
{"formula": "Ti2Pd8As", "space_group": "Immm", "property": "optical response and colour of a metal", "method": {"name": "r²SCAN", "program": "dft", "known_error": "In our tests on 21 metals, its reflectance near 633 nm missed the measured one by 4 percentage points in the median, but by 19 to 28 in copper, TiN and AuAl₂, and in an earlier test by 38 in VN."}, "notes": ["The spectrum is that of independent particles, without local fields or spin–orbit coupling. The free electrons' damping isn't calculated, but taken as 0.1 eV. The transitions between bands are smeared by 0.1 eV, and their lifetimes, which would smooth peaks and dips, are left out.", "A reflectance is a flat surface's at normal incidence, and the colour is that of its mirror reflection in daylight. They and ε are means over polarisations. The film is free-standing and has that mean ε, and the sunlight is AM1.5G. The sphere is far smaller than the wavelength, and a value for a range is a mean over photon energy.", "The lowest plasmon is taken as the first energy at which ε₁ rises through zero with an ε₂ under 2, or under 5 if that zero is sharp. The strongest peak of energy loss can lie far higher. Over 8 eV ε₁ often grazes zero, so the plasmon can be many eV wide, and another zero could have counted. Its energy hasn't been tested against measurement."], "values": {"unscreened_plasma_energy_of_free_electrons_eV": 2.82, "least_unscreened_plasma_energy_over_polarisations_eV": 1.76, "polarisation_of_plasmon_and_onset": "along a", "lowest_plasmon_eV": 10.23, "interband_onset_eV": null, "reflectance_percent": {"450 nm": 57, "550 nm": 59, "633 nm": 57, "650 nm": 58}, "permittivity_at_633_nm": {"ε1": 7.3, "ε2": 31}, "interband_ε2": {"0.5 eV": 30, "0.75 eV": 32, "1 eV": 31, "1.25 eV": 25, "1.5 eV": 34, "2 eV": 30, "3 eV": 20, "5 eV": 7.3}, "colour_CIELAB": {"L*": 81, "a*": -2, "b*": 1, "C*": 2}, "sunlight_absorbed_by_an_opaque_piece_percent": 42, "daylight_through_a_10_nm_film_percent": 14, "width_of_hyperbolic_range_eV": 0.0, "absorption_of_a_small_sphere_in_water_um2_per_um3": {"400 to 700 nm": 10, "700 to 1350 nm": 3.2}, "mean_interband_ε2_from_800_to_2500_nm": 30}, "structure": {"cell": {"a": 4.479, "b": 5.612, "c": 13.472}, "sites": [["Ti", "4i", 0, 0, 0.1906], ["Pd", "4g", 0, 0.246, 0], ["Pd", "4j", 0.5, 0, 0.3111], ["Pd", "8l", 0, 0.2617, 0.3623], ["As", "2c", 0.5, 0.5, 0]], "relaxed_in": "r²SCAN", "starting_structure": "a calculated one from the Alexandria database"}, "ground_state": {"method": "r²SCAN", "program": "dft", "energy_above_hull_meV_per_atom": 61, "magnetic_order": "none"}, "notes_on_the_results": {"notes": ["The free electrons' plasma energy is 2.82 eV (3.6 along a, 2.8 along b and 1.8 along c). The plasmon is given for light polarised along a, where the crystal conducts best. That polarisation's ε₁ first rises through zero at 0.75 eV, but with an ε₂ of 32 that is too damped to count as a plasmon. The lowest zero that is sharp, or has little loss, is the plasmon at 10.23 eV.", "Up to 8 eV, the mean ε₂ of the transitions between bands has a local peak of 37 at 1.6 eV. For light polarised along a, the ε₂ of the transitions between bands is already over 1 at 0.3 eV, the lowest energy that is looked at, so no onset is given. A clear window, in which it stays under 1 just above the plasmon, is looked for only where the plasmon lies under 5 eV.", "The absorption of a small sphere of it in water has no strong, clear peak between 0.5 and 5 eV, but rises to 73 μm² per μm³ by 5 eV. The sphere's plasmon needs ε₁ near −3.5 and a small ε₂.", "From 0.3 eV, the lowest energy that is looked at, to 0.74 eV, ε₁ is negative for one polarisation and positive for another, and that is the widest of several such stretches. But to count as hyperbolic it has to be larger in size than ε₂ in both, and no such range is 0.05 eV wide. Within that stretch it comes nearest at 0.45 eV, where ε is −37 + 51i along a, 3.5 + 40i along b and 22 + 29i along c."]}, "run_times": {"this_property": ["r²SCAN single point with independent-particle optics (11 atoms, 432 k-points, 196 bands, k·p interpolation between the k-points): 5.9 min on 4 vCPUs (Intel Xeon)."]}}